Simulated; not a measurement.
{"formula": "CaWO4", "space_group": "I4_1/a", "property": "point defect", "of": {"defect": "Ca on W's site"}, "method": {"name": "r²SCAN supercell at one k-point, searched from several starting structures in PBEsol, relaxed in VASP, given its energies by single points in our DFT code, corrected for its size, and set against HSE06's band edges", "program": "VASP 6.6.1 for the supercells' structures, with our DFT code for their energies, our DFT code for the band edges and the permittivity, and pydefect 0.10.1 for the correction", "known_error": "This sort of defect wasn't checked systematically, but donors' levels deeper than 0.1 eV were 0.4 eV from measured ones on average, and anion vacancies' 0.6 eV; formation energies were 0.5 eV off for Schottky and Frenkel pairs, nearly all in halides, and a like calculation of neutral oxygen vacancies was 0.8 eV off. All those tests but the oxygen vacancies' had VASP's energies for the supercells, and not our DFT code's. The cells weren't relaxed again in our DFT code, which would usually change the energies only slightly."}, "notes": ["Charges from +4 to −4 were calculated, in a supercell of 60 atoms whose images lie 10.0 Å apart. There, at one mean-value k-point, away from Γ, VASP relaxed 31 defect structures with PBEsol, and then, with r²SCAN, the best at each charge that the defect held. A relaxation stops, often at its first step in the second functional, once it is predicted to gain under 4 meV more in the first or 8 meV in the second, and that gain is counted. One that runs out of steps may have up to 50 meV left. The size correction (after Kumagai and Oba) uses a static permittivity of 9.3 to 10.9 by axis.", "The remaining notes are on the crystal's structure and ground state.", "In a wide-gap oxide of Ti, V, Nb, Ta, Mo or W, the gap in r²SCAN is typically 0 to 15% below the measured edge of absorption, by our tests."], "values": {"host_band_gap_eV": 5.68, "stable_charges": [4, 2, 1, 0, -1, -2, -4], "further_charges_may_be_stable": true, "transition_levels": [{"charges": "+4/+2", "above_valence_band_eV": 0.91, "below_conduction_band_eV": 4.77}, {"charges": "+2/+1", "above_valence_band_eV": 1.11, "below_conduction_band_eV": 4.58}, {"charges": "+1/0", "above_valence_band_eV": 1.71, "below_conduction_band_eV": 3.97}, {"charges": "0/-1", "above_valence_band_eV": 2.06, "below_conduction_band_eV": 3.62}, {"charges": "-1/-2", "above_valence_band_eV": 2.55, "below_conduction_band_eV": 3.14}, {"charges": "-2/-4", "above_valence_band_eV": 2.73, "below_conduction_band_eV": 2.96}], "formation_energy_with_fermi_level_at_valence_band_top_eV": {"+4": null, "+3": null, "+2": 2.35, "+1": 3.46, "0": 5.18, "-1": 7.24, "-2": 9.79, "-3": 12.57, "-4": null}, "formation_energy_with_fermi_level_in_mid_gap_eV": null, "growth_for_these_energies": {"favours_the_defect": "most", "chemical_potentials_from_elements_at_0_K_eV": {"Ca": -5.57, "W": -7.29}, "in_equilibrium_with": ["O₂ gas at 1000 K and 1 bar", "solid Ca₃WO₆ from the Materials Project"]}, "opposite_growth": {"chemical_potentials_from_elements_at_0_K_eV": {"Ca": -4.64, "W": 0.0}, "in_equilibrium_with": ["solid WO₂ from the Materials Project"], "adds_to_formation_energy_eV": 6.36}, "unpaired_electrons": {"+4": 0, "+2": 2, "+1": 1, "0": 0, "-1": 1, "-2": 0, "-4": 0}}, "structure": {"origin_choice": 2, "cell": {"a": 5.243, "c": 11.341}, "sites": [["Ca", "4a", 0, 0.25, 0.125], ["W", "4b", 0, 0.25, 0.625], ["O", "16f", 0.1535, 0.0087, 0.711]], "relaxed_in": "r²SCAN", "starting_structure": "a calculated one from the Materials Project"}, "ground_state": {"method": "r²SCAN", "program": "our DFT code", "energy_above_hull_meV_per_atom": 0, "magnetic_order": "none"}, "notes_on_the_results": {"notes": ["Aligned by the mean electrostatic potential, HSE06's valence-band top lies 0.70 eV below r²SCAN's, and its conduction-band bottom 0.45 eV above r²SCAN's, whose gap is 4.53 eV with the supercell's settings. These values leave out spin–orbit coupling, which narrows the ground state's gap by 0.04 eV. Unless it is said below, a deep level stays put while those edges move, so its depth changes by that edge's shift.", "The formation energies and levels are from single points in our DFT code with r²SCAN, at the same k-point, on the structures that VASP relaxed: the perfect cell's and the defect's at charges of +4, +3, +2, +1, 0, −1, −2, −3 and −4. The elements' energies are our DFT code's too, as the chemical potentials are. The structures, the spins, the orbitals that decide which states count and the relaxation that follows a capture are VASP's. So are r²SCAN's own gap and band edges above.", "The level (+4/+2) takes more than one electron at once, but a charge between may be stable, so a negative U isn't shown. The level (−2/−4) takes more than one electron at once, but there the charge −3 lies 0.05 eV higher, so near that a negative U isn't shown.", "At a charge of −4, it has 8 O at 2.25 to 2.70 Å, where W had 8 O at 1.79 to 2.89 Å. At a charge of −2, it has 6 O at 2.19 to 2.49 Å, where W had 4 O at 1.79 Å, and lies 0.3 Å off the site, and one O atom has moved 1.5 Å off its site. At a charge of −1, with one unpaired electron and 84% of the atoms' spin on two O, it has 6 O at 2.15 to 2.46 Å, where W had 4 O at 1.79 Å, and lies 0.5 Å off the site, and one O atom has moved 1.7 Å off its site. At a charge of 0, it has 6 O at 2.16 to 2.46 Å, where W had 4 O at 1.79 Å, and lies 0.5 Å off the site, and one O atom has moved 1.8 Å off its site. At a charge of +1, with one unpaired electron and 87% of the atoms' spin on two O, it has 7 O at 2.21 to 2.60 Å, where W had 4 O at 1.79 Å, and lies 0.5 Å off the site, and one O atom has moved 1.8 Å off its site.", "At a charge of −2 the defect can capture an electron from the conduction-band bottom, which frees 2.90 eV. Its luminescence isn't settled, since with the atoms held the charge of −3 didn't stay on the defect, so these numbers are only for information. The atoms then move, by 11.2 amu^½ Å in mass-weighted distance, and give 3.13 eV to phonons, which is more than that, so it gives off no light. Of that relaxation, 0.15 eV is the correction for the cell's size, mostly for the ions' polarisation beyond it. The motion and its forces are only those within the cell. By the forces that set off that motion, the phonons' mean energy is 16 meV, and so the Huang–Rhys factor is 198. The two states' parabolas cross 0.00 eV up, which is the classical barrier to capture without light. Any error in HSE06's gap passes into these energies. This capture is at the level (−2/−3), 2.78 eV above the valence-band top and 2.90 eV below the conduction-band bottom. That isn't among the levels above, since the state at a charge of −3 misses being stable by 0.05 eV where it comes nearest. In that state, with one unpaired electron and 87% of the atoms' spin on two O, it has 7 O at 2.23 to 2.71 Å, where W had 5 O at 1.79 to 2.89 Å.", "O₂ is taken as no richer than at 1000 K and 1 bar, and all else is at 0 K. With the Fermi level near enough to the conduction-band bottom its energy is below zero, so it would form until it had pushed the Fermi level back.", "The size correction reaches 2.4 eV, so the energy at a charge of +4 and −4 is less sure. Its structure at a charge of +4 and +2 isn't described here, and may differ by bonds that are broken or made. This Ca has no valence electron left to give once the defect's charge is −4, so at −2 and 0 the further holes are on the host's atoms, some of which may have formed a new bond. Only the nearest neighbours are listed, so longer bonds may be left out. In such a compound of W, HSE06's gap may be too wide as well as too narrow, and the levels' depths err with it. The edges' error also passes into the formation energies of charged states, and of those with a shallow or localised carrier.", "At one or more charges, the potentials at the distant atoms, on which the correction for the supercell's size is aligned, disagree among themselves. So that correction is unusually uncertain there, and the values that it's likeliest to spoil aren't given.", "The remaining notes are on the crystal's structure and ground state.", "The crystal's relaxation began in space group C2/c with 12 atoms in the primitive cell, and ended within 0.03 Å of the higher symmetry of space group I4_1/a.", "An estimate puts this formula's other structure higher. It rests on a stored DFT result in our DFT code's r²SCAN+rVV10, shifted by a fit to the scale of our DFT code's r²SCAN. Only the shift depends on a structure that a learned potential relaxed."]}, "run_times": {"this_property": ["Our DFT code, r²SCAN single point, 12 runs: from 8 s (12 atoms, 60 k-points) to 2.3 min (60 atoms, 1 k-point, spin-polarised, charged cell) on 4 vCPUs, summing to 11 min.", "Our DFT code, HSE06 single point with band energies (12 atoms, 32 k-points, bands at 2 k-points): 32 s on 16 vCPUs (AMD EPYC).", "Our DFT code, r²SCAN single point with band energies (12 atoms, 128 k-points, bands at 4 k-points): 10 s on 4 vCPUs (AMD EPYC).", "Our DFT code, r²SCAN DFPT Γ-point phonons, permittivity and Born charges with their ground state (12 atoms, 60 k-points, 60-point k-mesh for the density and further k-points of its own for the field's response): 18 s on 16 vCPUs (AMD EPYC).", "pydefect, finite-size charge corrections, 36 runs: 2 to 3 s each on 4 vCPUs (AMD EPYC), summing to 83 s.", "Its runs, timed or not, include those on the perfect crystal, and any on an element, but not those behind its hull of competing phases."]}}